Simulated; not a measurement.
{"formula": "Rb3Ho3HfS8", "space_group": "R-3m", "property": "band gap", "method": {"name": "HSE06, without phonons or spin–orbit coupling, but for the values that name the coupling", "program": "our DFT code", "known_error": "In our tests on six semiconductors with 4f electrons in the core, HSE06's gap was narrower than the measured one, mostly an edge of absorption, by 0.35 eV on average and by up to 0.6."}, "notes": ["Real 4f levels can lie within the gap, and absorb light below it.", "The remaining notes are on the crystal's structure and ground state.", "Ho is calculated as trivalent, with its 4f electrons held in the core, so their moment and levels are left out. Its PAW file is pslibrary's, regenerated with an added f projector that was set by agreement with VASP.", "The ground state's values with spin–orbit coupling are our DFT code's without it, plus the changes that VASP finds in r²SCAN, since our DFT code can't add it with our PAW files that hold 4f electrons in the core."], "structure": {"cell": {"a": 7.839, "c": 23.21}, "sites": [["Rb", "9d", 0.5, 0, 0.5], ["Ho", "9e", 0.5, 0, 0], ["Hf", "3a", 0, 0, 0], ["S", "6c", 0, 0, 0.2693], ["S", "18h", 0.1582, 0.8418, 0.0617]], "relaxed_in": "r²SCAN+rVV10", "starting_structure": "a calculated one from the Alexandria database"}, "values": {"band_gap_eV": 2.85, "gap_type": "direct", "valence_top_at": "Γ", "conduction_bottom_at": "Γ", "least_direct_gap_eV": 2.85, "band_gap_with_spin_orbit_eV": 2.78, "least_direct_gap_with_spin_orbit_eV": 2.78}, "ground_state": {"method": "r²SCAN+rVV10", "program": "our DFT code", "energy_above_hull_meV_per_atom": 3, "band_gap_eV": 2.26, "band_gap_with_spin_orbit_eV": 2.19, "magnetic_order_without_4f_moments": "none"}, "notes_on_the_results": {"notes": ["The gap with spin–orbit coupling is HSE06's, less the 0.07 eV that the coupling takes from the gap in VASP's r²SCAN on this structure. That is only an estimate. The least direct gap with it is estimated in the same way. The coupling can't be added in our DFT code, since our PAW files with 4f electrons in the core are only scalar-relativistic."]}, "run_times": {"this_property": ["Our DFT code, HSE06 single point with band energies (15 atoms, 25 k-points, bands at 3 k-points): 2.7 min on 16 vCPUs (Intel Xeon)."]}}